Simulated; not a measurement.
{"formula": "ZnS", "space_group": "P6_3mc", "property": "band gap", "method": {"name": "HSE06, without phonons or spin–orbit coupling, but for the values that name the coupling", "program": "dft", "known_error": "In our tests on 150 semiconductors to which it gave 1 to 4 eV, HSE06 missed the measured gap by 0.3 eV on average, and was up to about 1 eV too narrow in ionic ones."}, "structure": {"cell": {"a": 3.806, "c": 6.245}, "sites": [["Zn", "2b", "1/3", "2/3", 0], ["S", "2b", "1/3", "2/3", 0.3743]], "relaxed_in": "r²SCAN", "starting_structure": "a measured one from the Crystallography Open Database"}, "values": {"band_gap_eV": 3.44, "gap_type": "direct", "valence_top_at": "Γ", "conduction_bottom_at": "Γ", "least_direct_gap_eV": 3.44, "band_gap_with_spin_orbit_eV": 3.42}, "measured": ["The measured band gap is 3.87 eV, at an unstated temperature, taken here to be of the form with space group P6_3mc (quoted by Ulian et al., American Mineralogist, 2020).", "A measured gap includes the effects of vibrations and of spin–orbit coupling, which usually narrow it, and an optical one is lower again by the exciton's binding. Where the gap is indirect, a value that isn't said to be direct or indirect may be the lowest direct gap.", "Measured: band gap 3.91 eV (2H, 2 K, gap at Gamma)."], "ground_state": {"method": "r²SCAN", "program": "dft", "energy_above_hull_meV_per_atom": 0, "band_gap_eV": 2.78, "magnetic_order": "none"}, "notes_on_the_results": {"notes": ["The gap with spin–orbit coupling is HSE06's, less the 0.02 eV that the coupling takes from the gap in r²SCAN on this structure."]}, "run_times": {"this_property": ["HSE06 single point (4 atoms, 144 k-points): 7 s on 16 vCPUs (Intel Xeon).", "r²SCAN+SOC single point with band energies (4 atoms, 144 k-points, with a search for the band edges): 57 s on 4 vCPUs (Intel Xeon).", "Together these used 5.7 vCPU-minutes.", "Of these, the runs added for a study of the band edges with spin–orbit coupling used 3.8 vCPU-minutes."]}}